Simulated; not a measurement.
{"formula": "GdRh", "space_group": "Pm-3m", "property": "relaxed structure and ground state", "method": {"name": "revPBE+D3", "program": "dft", "in_general": "The crystal is relaxed with density functional theory in a plane-wave PAW code, using revPBE+D3, with spin. That is revPBE, a GGA functional, with the D3(BJ) correction for dispersion forces. DFT starts from a learned potential's guess (PET-MAD or PET-OMat) where that lies near the starting structure, and from the starting structure too where the guess goes far. A few collinear magnetic orders are tried wherever a moment survives, and the relaxation keeps the starting symmetry unless such an order lowers it. All this is at 0 K, for perfectly ordered crystals, without zero-point energy, spin–orbit coupling or a Hubbard U."}, "caution": "Some of these results are doubtful; see the notes after them.", "structure": {"cell": {"a": 3.394}, "sites": [["Gd", "1a", 0, 0, 0], ["Rh", "1b", 0.5, 0.5, 0.5]], "relaxed_in": "revPBE+D3", "starting_structure": "a measured one from the Crystallography Open Database", "before_relaxation": {"space_group": "Pm-3m", "cell": {"a": 3.435}, "sites": [["Gd", "1a", 0, 0, 0], ["Rh", "1b", 0.5, 0.5, 0.5]]}}, "values": {"volume_Å3_per_atom": 19.55, "density_g_per_cm3": 11.05, "formation_energy_eV_per_atom": -0.784, "band_gap_eV": 0.0, "magnetic_order": "ferromagnetic", "net_spin_moment_μB_per_formula_unit": 7.02, "largest_atomic_spin_moment_μB": 6.95}, "measured": ["Measured at an unlisted temperature: a = 3.435 Å (Zeitschrift für Metallkunde 64, 197, 1973; COD 1523669). The relaxed volume is 3.5% smaller."], "notes_on_the_results": {"notes": ["Relaxed GdRh: space group Pm-3m, 2 atoms in the primitive cell, 19.55 Å³ per atom, 11.05 g/cm³", "Neighbours: Gd has 8 Rh at 2.94 Å and 6 Gd at 3.39 Å. Rh has 8 Gd at 2.94 Å and 6 Rh at 3.39 Å.", "Formation energy: −0.784 eV per atom, from hcp Gd (space group P6_3/mmc, antiferromagnetic in revPBE+D3, unlike the real metal) and fcc Rh (space group Fm-3m).", "Magnetism: undecided, since the lowest states are too close to rank with confidence. One has opposed spins and no net moment, and the results here are for another, which is ferromagnetic, with a net moment of 7.02 μB per formula unit (μ₀M = 2.091 T). The moments within atomic spheres, whose radii are about 0.4 of each atom's shortest bond and so grow with it, are Gd 6.95, Rh −0.08 μB.", "No state is clearly lower than this one, of those found from four collinear starts. On the structure relaxed from parallel spins, rougher runs with fewer k-points give the states these energies in meV per Gd, by the share of Gd–Gd pairs that are opposed: 1/3 at 3.39 Å, −1.1; parallel, 0; 2/3 at 3.39 Å, 0.0; all at 3.39 Å, +8.2. With each relaxed and with the full k-points, the best other state lies 0.2 meV per Gd lower. That is within these runs' error, and here parallel spins are shown.", "Band gap (revPBE+D3): none, so it is a metal. The density of states at the Fermi level, averaged over about 0.1 eV, is 0.56 per eV per atom. Its spin polarisation is 3%, in favour of the majority spin."]}, "run_times": {"this_calculation": ["revPBE+D3 single point, 7 runs (spin-polarised): from 1 s (2 atoms, 256 k-points) to 5 s (4 atoms, 1,024 k-points, light settings) on 4 vCPUs (AMD EPYC), summing to 20 s.", "revPBE+D3 relaxation, 2 runs (2 atoms, spin-polarised): 13 s (2,000 k-points, 5 steps) and 17 s (5,488 k-points, 4 steps) on 4 vCPUs (AMD EPYC).", "revPBE+D3 relaxation (4 atoms, 2,744 k-points, spin-polarised, 6 steps): 51 s on 16 vCPUs (AMD EPYC).", "revPBE+D3 single point with band energies (2 atoms, 5,488 k-points, bands at 190 k-points, spin-polarised): 13 s on 4 vCPUs (AMD EPYC).", "s-dftd3, D3 dispersion energies at several volumes (2 atoms): 1 s on 4 vCPUs (AMD EPYC).", "Together these used 18 vCPU-minutes."]}}